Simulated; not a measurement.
{"formula": "C2H6KO6P", "space_group": "P2_1/c", "property": "electric field gradients and quadrupole couplings", "method": {"name": "r²SCAN+rVV10", "program": "dft", "known_error": "In our tests on 74 crystals, 83 quadrupole couplings of various elements lay typically 10% from the measured ones, and within 25% four times in five, though small ones can be far off."}, "notes": ["The gradients are for atoms at rest. Vzz is the tensor's principal value of largest size. A coupling is the size of eQVzz/h, for the isotope's tabulated quadrupole moment Q (Stone, IAEA, INDC(NDS)-0833, 2021). A site's number counts its element's sites in the structure's order.", "Our tests had no ²H. Where water or a CH₃, NH₃ or NH₄ group turns, a measured coupling is an average, and can be far smaller.", "The remaining notes are on the crystal's structure and ground state.", "The gap in r²SCAN+rVV10 is typically 20 to 30% too narrow, by our tests."], "caution": "Some of these results are doubtful; see the notes after them.", "values": {"sites": {"K": {"Vzz_1e21_V_per_m2": 1.86, "asymmetry": 0.55, "Vzz_axis": "at 68° to its shortest bond (to O)", "isotope": "39K", "quadrupole_coupling_size_MHz": 2.72, "highest_NQR_line_MHz": 1.43}, "H1": {"Vzz_1e21_V_per_m2": 2.27, "asymmetry": 0.11, "isotope": "2H", "quadrupole_coupling_size_MHz": 0.157, "highest_NQR_line_MHz": 0.122}, "H2": {"Vzz_1e21_V_per_m2": 2.71, "asymmetry": 0.03, "isotope": "2H", "quadrupole_coupling_size_MHz": 0.187, "highest_NQR_line_MHz": 0.142}, "H3": {"Vzz_1e21_V_per_m2": 3.23, "asymmetry": 0.12, "isotope": "2H", "quadrupole_coupling_size_MHz": 0.223, "highest_NQR_line_MHz": 0.174}, "H4": {"Vzz_1e21_V_per_m2": 3.36, "asymmetry": 0.14, "isotope": "2H", "quadrupole_coupling_size_MHz": 0.232, "highest_NQR_line_MHz": 0.182}, "H5": {"Vzz_1e21_V_per_m2": 2.71, "asymmetry": 0.04, "isotope": "2H", "quadrupole_coupling_size_MHz": 0.187, "highest_NQR_line_MHz": 0.142}, "H6": {"Vzz_1e21_V_per_m2": 1.82, "asymmetry": 0.2, "isotope": "2H", "quadrupole_coupling_size_MHz": 0.126, "highest_NQR_line_MHz": 0.101}, "C1": {"Vzz_1e21_V_per_m2": 0.84, "asymmetry": 0.59}, "C2": {"Vzz_1e21_V_per_m2": 3.79, "asymmetry": 0.76}, "P": {"Vzz_1e21_V_per_m2": 3.78, "asymmetry": 0.8}, "O1": {"Vzz_1e21_V_per_m2": 11.5, "asymmetry": 0.67, "isotope": "17O", "quadrupole_coupling_size_MHz": 7.1, "highest_NQR_line_MHz": 1.99}, "O2": {"Vzz_1e21_V_per_m2": -14.5, "asymmetry": 0.18, "isotope": "17O", "quadrupole_coupling_size_MHz": 8.96, "highest_NQR_line_MHz": 2.67}, "O3": {"Vzz_1e21_V_per_m2": -13.3, "asymmetry": 0.73, "isotope": "17O", "quadrupole_coupling_size_MHz": 8.24, "highest_NQR_line_MHz": 2.28}, "O4": {"Vzz_1e21_V_per_m2": 7.53, "asymmetry": 0.18, "isotope": "17O", "quadrupole_coupling_size_MHz": 4.66, "highest_NQR_line_MHz": 1.39}, "O5": {"Vzz_1e21_V_per_m2": 7.9, "asymmetry": 0.36, "isotope": "17O", "quadrupole_coupling_size_MHz": 4.89, "highest_NQR_line_MHz": 1.43}, "O6": {"Vzz_1e21_V_per_m2": 12.1, "asymmetry": 0.23, "isotope": "17O", "quadrupole_coupling_size_MHz": 7.5, "highest_NQR_line_MHz": 2.23}}}, "structure": {"cell": {"a": 6.935, "b": 5.958, "c": 15.98, "beta": 98.28}, "sites": [["K", "4e", 0.1695, 0.1168, 0.3289], ["H", "4e", 0.0171, 0.2061, 0.1212], ["H", "4e", 0.1516, 0.732, 0.0521], ["H", "4e", 0.2005, 0.0359, 0.9436], ["H", "4e", 0.304, 0.6471, 0.3937], ["H", "4e", 0.4108, 0.7261, 0.0546], ["H", "4e", 0.4964, 0.7266, 0.7788], ["C", "4e", 0.2892, 0.6716, 0.0864], ["C", "4e", 0.3128, 0.7507, 0.1761], ["P", "4e", 0.288, 0.1352, 0.5836], ["O", "4e", 0.1339, 0.1981, 0.6443], ["O", "4e", 0.1751, 0.6971, 0.7119], ["O", "4e", 0.1784, 0.575, 0.3976], ["O", "4e", 0.2255, 0.213, 0.4948], ["O", "4e", 0.4874, 0.2104, 0.6264], ["O", "4e", 0.4938, 0.7489, 0.2147]], "relaxed_in": "r²SCAN+rVV10", "starting_structure": "a measured one from the Crystallography Open Database"}, "ground_state": {"method": "r²SCAN+rVV10", "program": "dft", "energy_above_hull_meV_per_atom": 98, "magnetic_order": "none"}, "notes_on_the_results": {"notes": ["Where the asymmetry is near 1, Vzz's sign and axis say little.", "The remaining notes are on the crystal's structure and ground state.", "Its volume ends 5% smaller than in the measured structure from which it began."]}, "run_times": {"this_property": ["r²SCAN+rVV10 single point with electric field gradients (64 atoms, 60 k-points): 27 s on 16 vCPUs (AMD EPYC)."]}}